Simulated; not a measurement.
{"formula": "RbLuO2", "space_group": "R-3m", "property": "point defect", "of": {"defect": "Lu on Rb's site"}, "method": {"name": "r²SCAN supercell at one k-point, searched from several starting structures in PBEsol, corrected for its size, and set against HSE06's band edges", "program": "VASP 6.6.1, with our DFT code for the band edges and the permittivity, and pydefect 0.10.1 for the correction"}, "notes": ["Charges from +2 to 0 were calculated, in a supercell of 48 atoms whose images lie 9.6 Å apart. There, at one mean-value k-point, away from Γ, VASP relaxed 13 defect structures with PBEsol, and then, with r²SCAN, the best at each charge that the defect held. A relaxation stops, often at its first step in the second functional, once it is predicted to gain under 4 meV more in the first or 8 meV in the second, and that gain is counted. One that runs out of steps may have up to 50 meV left. The size correction (after Kumagai and Oba) uses a static permittivity of 9.8 to 16.7 by axis.", "Each charge's spin was chosen at a k-point that splits degenerate levels, and in PBEsol unless another came close there, so a higher one may be the true one. Only the nearest neighbours are listed, so longer bonds may be left out. HSE06 often makes so wide a gap too narrow, by a few tenths of an eV or, in the widest, by over 2 eV, so levels may lie further from one edge or both than is given, and one just inside the true gap may be missed. The edges' error also passes into the formation energies of charged states, and of those with a shallow or localised carrier.", "The remaining notes are on the crystal's structure and ground state.", "The gap in r²SCAN is typically 20 to 30% too narrow, by our tests."], "caution": "Some of these results are doubtful; see the notes after them.", "values": {"host_band_gap_eV": 5.02, "stable_charges": null, "transition_levels": [{"charges": "+2/+1", "above_valence_band_eV": null, "below_conduction_band_eV": null}, {"charges": "+1/0", "above_valence_band_eV": null, "below_conduction_band_eV": null}], "formation_energy_with_fermi_level_at_valence_band_top_eV": {"+2": -3.36, "+1": null, "0": 5.59}, "formation_energy_with_fermi_level_in_mid_gap_eV": 1.66, "growth_for_these_energies": {"favours_the_defect": "most", "chemical_potentials_from_elements_at_0_K_eV": {"Lu": -3.25, "Rb": 0.0}, "in_equilibrium_with": ["elemental Rb", "solid Lu₂O₃ from the Materials Project"]}, "opposite_growth": {"chemical_potentials_from_elements_at_0_K_eV": {"Lu": -8.32, "Rb": -1.04}, "in_equilibrium_with": ["solid Rb₂O₂ from the Materials Project"], "adds_to_formation_energy_eV": 4.04}, "unpaired_electrons": {"+2": 0, "+1": 1, "0": null}}, "structure": {"cell": {"a": 3.4, "c": 19.464}, "sites": [["Rb", "3a", 0, 0, 0], ["Lu", "3b", 0, 0, 0.5], ["O", "6c", 0, 0, 0.2246]], "relaxed_in": "r²SCAN", "starting_structure": "a measured one from the Crystallography Open Database"}, "ground_state": {"method": "r²SCAN", "program": "our DFT code", "energy_above_hull_meV_per_atom": 0, "magnetic_order": "none"}, "notes_on_the_results": {"notes": ["Aligned by the mean electrostatic potential, HSE06's valence-band top lies 0.94 eV below r²SCAN's, and its conduction-band bottom 0.29 eV above r²SCAN's, whose gap is 3.78 eV with the supercell's settings. Unless it is said below, a deep level stays put while those edges move, so its depth changes by that edge's shift.", "The charges' crossing (+2/0) lies 4.48 eV above the valence-band top.", "At a charge of +2, it has 4 O at 2.13 to 2.34 Å and 4 Rb at 3.43 to 3.54 Å, where Rb had 6 O at 2.89 Å and 6 Rb at 3.40 Å (of which 2 Rb are now 3.61 to 3.65 Å away and 2 O are now 3.23 Å away), and lies 0.5 Å off the site, and one O atom has moved 0.8 Å towards the defect's site. At a charge of 0, with two unpaired electrons and 50% of the atoms' spin on one Lu, it has 4 O at 2.35 to 2.99 Å and 6 Rb at 3.40 to 3.55 Å, where Rb had 6 O at 2.89 Å and 6 Rb at 3.40 Å (of which 2 O are now 3.09 Å away), and lies 0.3 Å off the site. At a charge of +1 the defect has the localised electron. 50% of its orbital is on one Lu, with 14% in all on two Rb nearby. The Lu's 4 bonds to O, of 2.13 to 2.34 Å, change by between −0.06 and +0.74 Å. The Lu moves 0.36 Å relative to those neighbours.", "The following capture's numbers are only for information, and aren't settled, since the energy of one of its two charges isn't. At a charge of +1 the defect can capture a hole from the valence-band top, which frees 4.07 eV. The atoms then move, by 4.8 amu^½ Å in mass-weighted distance, and give 1.33 eV to phonons, so the emission peaks at 2.74 eV. Of that relaxation, 0.49 eV is the correction for the cell's size, mostly for the ions' polarisation beyond it. The motion and its forces are only those within the cell. By the forces that set off that motion, the phonons' mean energy is 37 meV, and so the Huang–Rhys factor is 36. That makes the band 0.52 eV wide at half its height in the cold, and 0.67 eV at 300 K. The two states' parabolas cross 1.4 eV up, which is the classical barrier to capture without light. Any error in HSE06's gap passes into these energies.", "The spin isn't settled, since with no unpaired electrons the charge of 0 lies only about 0.07 eV higher than with two. No run was made at a negative charge, since the search stops where PBEsol shows no level of the defect's own for more electrons, so such a state isn't ruled out.", "At a charge of +1 the electron is loosely trapped. In our tests such ones came out up to 1.1 eV deeper than in HSE06, so that charge's energy and levels aren't settled.", "These numbers aren't settled, and are only for information. The charges that came out stable are +2, +1 and 0. With the Fermi level at the valence-band top, the formation energy came out at 0.70 eV at a charge of +1. A localised carrier's energy is from an orbital of the distorted cell without it, and moves with its band edge from r²SCAN to HSE06. Counted from the valence-band top, the runs put the level (+2/+1) at 4.07 eV and the level (+1/0) at 4.89 eV.", "O₂ is taken as no richer than at 1000 K and 1 bar, and all else is at 0 K. With the Fermi level less than 1.68 eV above the valence-band top its energy is below zero, so it would form until it had pushed the Fermi level back.", "Another form of this crystal is 2 meV per atom lower, so this one may be unstable to a distortion that this supercell can't hold."], "on_the_method": {"known_error": "This sort of defect wasn't checked systematically, but donors' levels deeper than 0.1 eV were 0.4 eV from measured ones on average, and anion vacancies' 0.6 eV; formation energies were 0.5 eV off for Schottky and Frenkel pairs, nearly all in halides, and a like calculation of neutral oxygen vacancies was 0.8 eV off."}}, "run_times": {"this_property": ["Our DFT code, r²SCAN single point (4 atoms, 196 k-points): 6 s on 4 vCPUs (Intel Xeon).", "Our DFT code, HSE06 single point with band energies (4 atoms, 100 k-points, bands at 1 k-point): 11 s on 16 vCPUs (Intel Xeon).", "Our DFT code, r²SCAN single point with band energies (4 atoms, 432 k-points, bands at 4 k-points): 5 s on 4 vCPUs (Intel Xeon).", "Our DFT code, r²SCAN DFPT Γ-point phonons, permittivity and Born charges with their ground state (4 atoms, 196 k-points, further k-points of its own for the field's response): 21 s on 4 vCPUs (AMD EPYC).", "pydefect, finite-size charge corrections, 21 runs: 1 to 4 s each on 4 vCPUs, summing to 48 s.", "Its runs, timed or not, include those on the perfect crystal, and any on an element, but not those behind its hull of competing phases."]}}